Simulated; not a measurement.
{"formula": "Ba6ZrO8", "space_group": "Fm-3m", "property": "quasiparticle band gap", "method": {"name": "G₀W₀ from r²SCAN, without phonons or spin–orbit coupling, but for the values that name the coupling", "program": "dft", "known_error": "In our tests on 47 oxides of early transition metals, G₀W₀ from r²SCAN was nearly always too wide: by 0.3 eV on average against ten band gaps, and by 1.2 against 37 edges of absorption. With Ti, V or Cr that is probably partly because our basis is incomplete."}, "notes": ["For the gap with spin–orbit coupling, each band edge is moved as the coupling moves it in r²SCAN.", "Excitons absorb light below this gap: by some tens of meV in a covalent semiconductor, by up to several tenths of an eV in an oxide, and by 1 to 4 eV where molecular ions or separate groups, such as NO₂⁻ or VO₄³⁻, hold them.", "The DFT code gives the quasiparticle levels, and our own scripts extrapolate them in plane waves and k-points and interpolate them onto a denser mesh of k-points."], "caution": "Some of these results are doubtful; see the notes after them.", "structure": {"cell": {"a": 10.775}, "sites": [["Ba", "24d", 0, 0.25, 0.25], ["Zr", "4a", 0, 0, 0], ["O", "8c", 0.25, 0.25, 0.25], ["O", "24e", 0.2005, 0, 0]], "relaxed_in": "r²SCAN", "starting_structure": "a calculated one from the Materials Project"}, "values": {"band_gap_eV": 4.41, "gap_type": "direct, or nearly so", "valence_top_at": "Γ", "conduction_bottom_at": "Γ", "least_direct_gap_eV": 4.41, "numerical_error_eV": 0.09, "quasiparticle_weight_at_valence_top": 0.76, "quasiparticle_weight_at_conduction_bottom": 0.84, "gap_between_the_same_states_in_r²SCAN_eV": 3.02, "gap_between_the_same_states_with_bare_exchange_eV": 11.0, "band_gap_with_spin_orbit_eV": 4.34, "least_direct_gap_with_spin_orbit_eV": 4.34}, "ground_state": {"method": "r²SCAN", "program": "dft", "energy_above_hull_meV_per_atom": 57, "band_gap_eV": 3.02, "magnetic_order": "none"}, "notes_on_the_results": {"notes": ["Other k-points, in another valley or along a flat band, lie so near an edge in energy that whether the gap is direct is too close to tell. Taken at face value, the valence band is 0.02 eV lower at X than at Γ.", "On 16 k-points, with the screening and the empty bands cut off at 100 eV, G₀W₀'s gap is an unconverged 3.84 eV. Extrapolating the mesh, from 8 and 16 points, changes that by +0.01 eV. Extrapolating the basis, by runs with harder PAW files and cutoffs of up to 260 eV on a coarser mesh, and by a remainder that is fitted to higher cutoffs in small cells, changes it by +0.56 eV. The numerical error is about ±0.09 eV, mostly from the basis."]}, "run_times": {"this_property": ["G₀W₀@r²SCAN quasiparticle energies with their ground state, 5 runs (15 atoms): from 7 s (1 k-point, 770 bands, 100 eV screening cutoff) to 23 s (1 k-point, 1,565 bands, 165 eV screening cutoff) on 4 vCPUs (AMD EPYC), summing to 75 s.", "G₀W₀@r²SCAN quasiparticle energies with their ground state (15 atoms, 1 k-point, 3,037 bands, 260 eV screening cutoff): 29 s on 16 vCPUs (AMD EPYC).", "r²SCAN single point with band energies (15 atoms, 3×3×3 k-mesh, bands at 1 k-point): 3 s on 4 vCPUs (Intel Xeon 6975P-C).", "r²SCAN+SOC single point with band energies (15 atoms, 3×3×3 k-mesh, with a search for the band edges over many further k-points): 12 s on 16 vCPUs (AMD EPYC).", "Together these used 16 vCPU-minutes."]}}